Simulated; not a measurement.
{"formula": "SnGeS3", "space_group": "P2_1/c", "property": "relaxed structure and ground state", "method": {"name": "PBE", "program": "dft", "in_general": "The crystal is relaxed with density functional theory in a plane-wave PAW code, using PBE, a GGA functional, with spin. DFT starts from a learned potential's guess (PET-MAD or PET-OMat) where that lies near the starting structure, and from the starting structure too where the guess goes far. A few collinear magnetic orders are tried wherever a moment survives, and the relaxation keeps the starting symmetry unless such an order lowers it. All this is at 0 K, for perfectly ordered crystals, without zero-point energy, spin–orbit coupling, a Hubbard U or long-range dispersion forces."}, "structure": {"cell": {"a": 7.928, "b": 10.701, "c": 6.923, "beta": 105.24}, "sites": [["Sn", "4e", 0.1183, 0.0666, 0.2787], ["Ge", "4e", 0.2944, 0.72, 0.4843], ["S", "4e", 0.0525, 0.6649, 0.9051], ["S", "4e", 0.2052, 0.5215, 0.427], ["S", "4e", 0.5207, 0.2327, 0.7049]], "relaxed_in": "PBE", "starting_structure": "a measured one from the Crystallography Open Database", "before_relaxation": {"space_group": "P2_1/c", "cell": {"a": 7.27, "b": 10.197, "c": 6.846, "beta": 105.34}, "sites": [["Sn", "4e", 0.1247, 0.0815, 0.2738], ["Ge", "4e", 0.3189, 0.7084, 0.4967], ["S", "4e", 0.0519, 0.6783, 0.9191], ["S", "4e", 0.2241, 0.5054, 0.4132], ["S", "4e", 0.4874, 0.2158, 0.6856]]}}, "values": {"volume_Å3_per_atom": 28.33, "density_g_per_cm3": 3.37, "formation_energy_eV_per_atom": -0.396, "band_gap_eV": 1.62, "least_direct_gap_eV": 1.71, "magnetic_order": "none"}, "measured": ["Measured at an unlisted temperature: a = 7.270 Å, b = 10.197 Å, c = 6.846 Å and β = 105.34° (Sejkora et al., European Journal of Mineralogy, 2001; COD 9005509). The relaxed volume is 15.8% larger. In the measured cell, the relaxed fractional coordinates put every atom within 0.30 Å of its measured place."], "notes_on_the_results": {"notes": ["Relaxed SnGeS₃: space group P2_1/c, 20 atoms in the primitive cell, 28.33 Å³ per atom, 3.37 g/cm³", "Neighbours: Sn has 5 S at 2.63 to 3.29 Å. Ge has 4 S (1 at 2.22, 1 at 2.24 and 2 at 2.27 Å) [GeS₄ tetrahedron, angles 100 to 120°]. S1 has 1 Ge at 2.22 Å and 3 Sn (1 at 2.72, 1 at 3.05 and 1 at 3.29 Å). S2 has 1 Ge at 2.24 Å and 2 Sn at 2.63 and 2.86 Å. S3 has 2 Ge at 2.27 Å (102° apart). The shortest Ge–Ge distance is 3.52 Å and Sn–Ge 3.68 Å.", "The strongest bonds, judged by their lengths, form layers, and the shortest contact between those is Sn–S at 3.99 Å.", "DFT ends in this structure both from the starting structure and from a learned potential's guess.", "Formation energy: −0.396 eV per atom, from grey Sn (space group Fd-3m), Ge (space group Fd-3m) and orthorhombic S₈ (space group Fddd).", "Magnetism: no moments survive from a start with parallel spins.", "Band gap (PBE): 1.62 eV, indirect, from the zone-boundary point k = (0.5, 0, 0) to a point near k = (0.2, 0, −0.13). The least direct gap is 1.71 eV, at the zone-boundary point k = (0.5, 0, 0). Here k is in the reciprocal axes of the conventional cell."]}, "run_times": {"this_calculation": ["PBE single point, 2 runs (20 atoms, 20 k-points, spin-polarised): 16 to 25 s each on 4 vCPUs.", "PBE relaxation, 2 runs (20 atoms): 9 s (72 k-points, 2 steps) and 10 s (20 k-points, 12 steps) on 16 vCPUs (AMD EPYC).", "PBE relaxation, 2 runs (20 atoms, 12 k-points): 14 s (7 steps) and 18 s (8 steps) on 4 vCPUs (AMD EPYC).", "PBE single point with band energies, 2 runs (20 atoms, 20 k-points): 5 s (bands at 28 k-points) and 13 s (bands at 71 k-points) on 16 vCPUs (AMD EPYC).", "Together these used 15 vCPU-minutes."]}}